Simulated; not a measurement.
{"fragment": "Co(cyclo[CCHCHCHCH])(CO)2", "formula": "CoC7H4O2", "face": "CoSi₂(110)", "about": "Part of a network of reactions for the thermal atomic layer deposition of CoSi2 on itself. The slab was cut from the crystal at rev-vdW-DF2's lattice (a = 5.349 Å), and is 7.6 Å thick, with its lowest 60% of atoms held and Co and Si outermost. In rev-vdW-DF2 its surface energy is 16% above that of the lowest face that was tried, (111), at chemical potentials midway between those of the film's equilibria with its two neighbouring solids. In rev-vdW-DF2's tests of this slab with Cl, CO and an adatom, a finer k-mesh than the energies' moved an energy of adsorption by up to 0.03 eV (1.8%), a wider cell (where the site was the same) by 0.02 eV (1.3%), and more held layers by 0.03 eV (1.8%), where the percentages are of those energies' mean size.", "method": "Plane-wave PAW DFT. rev-vdW-DF2 made the structures and vibrations, from starts that learned potentials proposed, and r²SCAN+rVV10, optB88-vdW and RPBE are single points on those structures. optB88-vdW is close kin to rev-vdW-DF2, so their agreement shows little, and RPBE has no dispersion, so it binds large fragments too weakly. A star marks what is adsorbed. Each fragment is alone in its cell on a clean face, where a film that grows is crowded and rough. Energies are electronic, with no zero-point energy unless they say so. The slab is Co40Si80, with its lowest 72 atoms held, in a cell of 1.62 nm² by 25 Å, with a dipole correction. Its k-mesh is 2×2 shifted for structures and 2×2 shifted for energies, which are extrapolated from a Gaussian smearing of 0.2 eV. Each energy had a search for lower electronic states. rev-vdW-DF2's also tested for a magnet, and the other methods have spin only where it found one. Free molecules and solids were relaxed in rev-vdW-DF2 too, in cells and meshes of their own, and each method has one cutoff for them and the slab. Atoms count as bonded within 1.22 times the sum of their covalent radii plus 0.1 Å, and hollows of different stacking aren't told apart. Wavenumbers are with the slab held still, so by the reduced mass the stretch of a bond to one of its atoms is too low, by up to about half where that atom is much the lighter.", "search": "The learned potential PET-MAD relaxed 112 starts, which were made by docking it at random sites. It then tried 96 changes to the lowest. Another learned potential relaxed 144 more starts. DFT relaxed 4 of the proposed structures.", "known_errors": ["Against 9 binding energies of H, O and small molecules on Ru, Rh and Ir, derived from measurements, the mean absolute error was 0.33 eV (29% of the mean size) in rev-vdW-DF2, 0.49 (43%) in r²SCAN+rVV10, 0.33 (29%) in optB88-vdW and 0.29 (25%) in RPBE. In rev-vdW-DF2, all of them were too strong. RPBE's error is mostly that of NH₃ and two alkanes, which it binds too weakly or not at all. In rev-vdW-DF2, 7 differences between them of over 0.2 eV (0.61 on average) were 25% off, and 100% had the right sign. So rev-vdW-DF2 missed our pass mark (0.2 eV and 25%, with differences under 50% off and 85% right in sign). Trends between faces are barely tested. No measured case had a halogen, a precursor or a large ligand, or was on Mo or a compound.", "In all 26 whole reactions that were checked against tabulated enthalpies (of metal halides, carbonyls and RuO₄), all four methods put the way from the gaseous precursor to the film too far uphill, by a mean 1.6 to 1.9 eV a molecule (47% to 57% of the mean size). Their spread doesn't show this error, and how it's shared among the steps is unknown.", "A random 75 early fragments were searched again, about three times as hard and from another seed. In rev-vdW-DF2 that found a state over 0.1 eV lower (3% of a mean formation energy) in 6 of them, by at most 0.8 eV. The larger ones among them had had about 50 to 65 starts on PET-MAD, where later ones have 112."], "first_starts_that_became_something_else_on_PET-MAD": {"Co(cyclo[C(CO)CHCHCHCH])(CO)*": 25, "Co(cyclo[C(CO)CHCHCHCH])* + CO*": 6, "Co(cyclo[CCHCHCHCH])(CO)* + CO*": 5, "Co(cyclo[CCCHCHCH])C(CO)* + H* + O*": 1, "others": 1}, "formation_energy_eV": {"reaction": "Co(solid) + 7 CH4(g) + 2 H2O(g) → Co(cyclo[CCHCHCHCH])(CO)2* + 14 H2(g)", "rev-vdW-DF2": 7.71, "r²SCAN+rVV10": 8.91, "optB88-vdW": 7.54, "RPBE": 9.97, "range": "2.43 eV, 28% of their mean size (1.37 eV without RPBE)", "signs": "agree"}, "in_rev-vdW-DF2": {"bonded": "Co to 2 Co and 1 Si; C to 1 Si; C to 1 Co (×2)", "bonds_to_the_slab_Å": {"Co1–Si(s)": [2.18], "Co1–Co(s)": [2.64, 2.64], "C2–Si(s)": [1.93], "C11–Co(s)": [1.88], "C13–Co(s)": [1.88]}, "own_bonds_Å": {"Co1–C2": 2.12, "Co1–C3": 2.08, "C2–C3": 1.44, "Co1–C5": 2.1, "C3–C5": 1.44, "Co1–C7": 2.1, "C5–C7": 1.41, "Co1–C9": 2.08, "C2–C9": 1.44, "C7–C9": 1.44, "Co1–C11": 2.03, "C11–O12": 1.18, "Co1–C13": 2.02, "C13–O14": 1.18}, "bader_charge_e": -1.09, "bader_charges_e": {"Co1": 0.39, "C2": -0.69, "C3": -0.11, "C5": -0.08, "C7": -0.08, "C9": -0.11, "C11": 0.72, "O12": -1.09, "C13": 0.72, "O14": -1.09}, "work_function_eV": {"clean": 5.1, "with_it": 4.86}, "d_band_centre_of_the_bonded_atoms_when_clean_eV": -1.16, "largest_move_of_a_slab_atom_Å": 0.27, "poses_and_their_eV_above_it_on_the_structures_mesh": [["Co to 2 Co and 1 Si; C to 1 Si; C to 1 Co (×2)", 0.0], ["Co to 2 Co and 2 Si; C to 1 Co and 1 Si; C to 1 Co (×2)", 0.42], ["Co to 2 Co and 2 Si; C to 1 Co and 1 Si; C to 1 Co", 0.52]], "structure_Å": "Co1 0.00 0.00 1.87; C2 1.73 -1.22 1.72; C3 2.00 -0.01 2.45; H4 2.72 0.75 2.15; C5 1.17 0.05 3.62; H6 1.15 0.87 4.34; C7 0.35 -1.10 3.63; H8 -0.42 -1.34 4.36; C9 0.68 -1.88 2.47; H10 0.20 -2.81 2.18; C11 -1.99 -0.35 2.04; O12 -2.67 -0.29 3.00; C13 -0.34 1.99 2.04; O14 -0.63 2.61 2.99; Co(s) 0.14 2.06 0.22; Co(s) -1.90 -0.82 0.23; Si(s) 0.23 -0.16 -0.29; Si(s) 2.50 -1.78 0.05"}, "run_times": ["a search for a fragment's poses with the learned potential PET-MAD (134 atoms): 1,749 s on 16 vCPUs (AMD EPYC).", "relaxations with a learned potential, and not DFT (134 atoms): 51 s on one shared H100.", "rev-vdW-DF2 relaxation of a slab, 5 runs (120 to 134 atoms): 55 to 567 s each on 16 vCPUs (AMD EPYC, Intel Xeon).", "rev-vdW-DF2 single point on a slab, with a search for lower electronic states, 3 runs (120 to 134 atoms): 35 to 646 s each on 16 vCPUs (AMD EPYC).", "r²SCAN+rVV10 single point on a slab, with a search for lower electronic states, 2 runs (120 to 134 atoms): 255 to 339 s each on 16 vCPUs (AMD EPYC, Intel Xeon).", "optB88-vdW single point on a slab, with a search for lower electronic states, 2 runs (120 to 134 atoms): 44 to 66 s each on 16 vCPUs (AMD EPYC).", "RPBE single point on a slab, with a search for lower electronic states, 2 runs (120 to 134 atoms): 32 to 92 s each on 16 vCPUs (AMD EPYC, Intel Xeon).", "rev-vdW-DF2 force constants of an adsorbate by finite differences in the DFT code, 3 runs (134 atoms): 958 to 1,735 s each on 16 vCPUs (AMD EPYC, Intel Xeon)."]}